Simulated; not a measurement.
{"formula": "Ca2(C2O4)Cl2·2H2O", "space_group": "C2/m", "property": "refractive index and optical absorption", "method": {"name": "r²SCAN by independent particles, moved to HSE06's gap, without excitons, local fields, phonons or spin–orbit coupling", "program": "dft", "known_error": "In our tests on 54 crystals with direct gaps over 1.2 eV, it missed the refractive index measured below the gap by 3% on average, while Abbe numbers were about a quarter too high, and absorption near the edge was often only half the measured."}, "notes": ["Local fields, which are strong in a molecule or a molecular ion, would lower the index most along its bonds, and can halve the birefringence, though they hardly changed a carbonate's.", "Coordinates of k are in the reciprocal axes of the conventional cell.", "The remaining notes are on the crystal's structure and ground state.", "The gap in r²SCAN is typically 20 to 30% too narrow, by our tests."], "structure": {"cell": {"a": 9.779, "b": 7.346, "c": 6.931, "beta": 130.84}, "sites": [["Ca", "4i", 0.1364, 0, 0.8866], ["H", "8j", 0.0903, 0.2722, 0.5282], ["C", "4g", 0, 0.3942, 0], ["O", "4h", 0, 0.1895, 0.5], ["O", "8j", 0.1108, 0.3178, 0.9916], ["Cl", "4i", 0.2362, 0, 0.3784]], "relaxed_in": "r²SCAN", "starting_structure": "a measured one from the Crystallography Open Database"}, "values": {"refractive_index_at_long_wavelengths": 1.67, "electronic_permittivity": 2.79, "refractive_index_at_589_nm": 1.69, "refractive_index_at_589_nm_by_polarisation": {"perpendicular to the ab plane": 1.61, "along b": 1.67, "along a": 1.78}, "birefringence_at_long_wavelengths": 0.169, "birefringence_at_589_nm": 0.178, "abbe_number": 52, "onset_of_direct_absorption_at_1_per_μm_eV": 5.4, "onset_above_band_gap_eV": 0.14, "onset_of_direct_absorption_at_10_per_μm_eV": 6.26, "direct_absorption_at_589_nm_per_μm": 0, "efficiency_of_an_ideal_solar_cell_0.5_μm_thick_by_direct_absorption_percent": 0.0}, "measured": ["The measured refractive index is 1.645, the middle of three principal indices (quoted by Jambor et al., American Mineralogist, 2002).", "An index that is measured with visible or near-infrared light lies above its long-wavelength limit, and the more so the nearer the light is to the gap.", "Measured: refractive index 1.725 (at 589 nm, greatest principal value, optical mineralogy).", "Measured: refractive index 1.565 (at 589 nm, least principal value, optical mineralogy)."], "ground_state": {"method": "r²SCAN", "program": "dft", "energy_above_hull_meV_per_atom": 2, "magnetic_order": "none"}, "notes_on_the_results": {"notes": ["Every transition is moved up by 1.17 eV, which makes the least direct gap 5.37 eV, as in HSE06. The band gap in HSE06 is 5.26 eV, and without phonons nothing is absorbed between the two.", "The transition across r²SCAN's least direct gap, at a point near k = (0.03, 0.24, 0), is weak: its Kane energy 2|p|²/m is 0.03 eV, as a mean over polarisations. The first transition at that point whose mean Kane energy is 1 eV or more lies 1.65 eV higher.", "Some polarisation reaches 1 per μm at 5.37 eV, and at 5.46 eV all of them do, a spread of 0.09 eV. The first polarisation lies nearly perpendicular to the bc plane and the last at 23° from c, 62° apart.", "Up to 12 eV, the mean ε₂, smoothed, has peaks of 1.8 at 6.9 eV and 5.0 at 10.1 eV.", "The onsets share the error of HSE06's gap. In our tests on crystals other than halides to which it gave 4 to 6 eV, HSE06 missed 14 measured band gaps by 0.4 eV on average, nearly always too narrow, and 28 edges of absorption by as much, either way."]}, "run_times": {"this_property": ["HSE06 single point with band energies (16 atoms, 3×3×3 k-mesh, bands at 8 k-points): 9 s on 16 vCPUs (AMD EPYC).", "r²SCAN single point with independent-particle optics, 2 runs (16 atoms, 100 k-points): 13 s (1 k-point for the optics, 37 empty bands) and 2.3 min (54 empty bands) on 4 vCPUs (AMD EPYC).", "Together these used 13 vCPU-minutes."]}}